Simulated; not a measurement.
{"formula": "Ba2RhHfO6", "space_group": "Fm-3m", "property": "magnetic ordering temperature, exchange couplings and magnons", "method": {"name": "r²SCAN linear response, with a classical Monte Carlo", "program": "The DFT code and UppASD 6.0.2"}, "notes": ["These values belong to the calculated collinear order, which may well not be the real one, and another order would have others.", "The spins are turned slightly, with all the electrons free to relax, and the energy is mapped on E = −Σ J e·e over pairs of unit vectors, so a positive J favours parallel spins.", "The Curie–Weiss temperature is much rougher than an ordering temperature, and can have the wrong sign where couplings compete.", "A coupling's neighbours are the number of such pairs that an atom of its first site has, on average.", "The values leave out spin–orbit coupling.", "The remaining notes are on the crystal's structure and ground state.", "Without a U, r²SCAN can turn an insulating oxide or halide with moments into a metal.", "The magnetic orders were compared without spin–orbit coupling, which is strong on Rh, and can change which is lowest.", "r²SCAN can give a metal moments that are too large, or that the real one lacks, and can choose the wrong order."], "caution": "Some of these results are doubtful; see the notes after them.", "values": {"curie_temperature_K": 218, "mean_field_temperature_K": 286, "curie_weiss_temperature_K": 286, "model_keeps_the_order": true, "magnon_bandwidth_meV": 207, "spin_wave_stiffness_meV_Å2": 646, "exchange_stiffness_pJ_per_m": 1.9, "mean_spins_with_what_they_induce_μB": {"Rh": 1.0}, "chief_couplings": [{"pair": "Rh–Rh", "distance_Å": 5.77, "neighbours": 12, "J_meV": 6.66}, {"pair": "Rh–Rh", "distance_Å": 8.16, "neighbours": 6, "J_meV": 0.71}, {"pair": "Rh–Rh", "distance_Å": 10.0, "neighbours": 24, "J_meV": -0.46}]}, "structure": {"cell": {"a": 8.162}, "sites": [["Ba", "8c", 0.25, 0.25, 0.25], ["Rh", "4a", 0, 0, 0], ["Hf", "4b", 0.5, 0.5, 0.5], ["O", "24e", 0.2462, 0, 0]], "relaxed_in": "r²SCAN", "starting_structure": "a calculated one from the Alexandria database"}, "ground_state": {"method": "r²SCAN", "program": "dft", "energy_above_hull_meV_per_atom": 12, "magnetic_order": "ferromagnetic"}, "notes_on_the_results": {"notes": ["An oxide or a halide without a gap is often a false metal, whose couplings can be far from the real crystal's.", "In this calculation it is a metal.", "All of one atom's couplings add up to: Rh +74.0 meV. The model fades them out between 12 and 24 Å, and each sum is of the faded ones, though the chief couplings are given whole.", "In the model this order is stable against every small turn, so no spiral, canting or other order lies lower.", "Moments this small change their size as they turn, which the model leaves out, so the temperatures may be wrong by a factor of two or more.", "The magnons are from linear spin-wave theory without anisotropy. The higher magnons would be broadened by the electrons' spin flips. The model holds these small moments at a fixed size, so its magnons may be far off.", "The response is on a k-mesh of 729 points, with a smearing of 0.1 eV.", "A metal's distant couplings converge slowly. In our test on 142 metals of up to 16 atoms, by the force theorem, a k-mesh 1.5 times as fine, with the couplings faded out by 36 Å, changed the mean-field temperature by a median 1%. It changed those stiffnesses and magnon speeds that we would give as values by a median 3%, and one in ten by over 14%, and it reversed the order's stability against small turns in 9 of the metals.", "The remaining notes are on the crystal's structure and ground state.", "The Rh ions lie on a symmetry axis and, by a rough count from the net moment, may have their d level partly filled. Uniform strains that split it led to no clearly lower state, but no run started from a Jahn–Teller distortion that alternates from ion to ion. So r²SCAN could have missed a gap that needs such a distortion, or an order of the orbitals or charges."]}, "run_times": {"this_property": ["r²SCAN single point (10 atoms, 5×5×5 k-mesh, spin-polarised, light settings): 6 s on 4 vCPUs (AMD EPYC).", "r²SCAN single point with exchange couplings (10 atoms, 9×9×9 k-mesh, spin-polarised): 5.0 min on 4 vCPUs (Intel Xeon).", "UppASD, classical Heisenberg Monte Carlo temperature scan with the model's ground state and spin waves (1 spin and 214 couplings per cell, supercells of some thousands of spins): 4.0 min on 2 vCPUs (AMD EPYC).", "Together these used 28 vCPU-minutes."]}}